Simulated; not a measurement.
{"formula": "MnNiSb", "space_group": "F-43m", "property": "the gap and the moments in HISS, a hybrid with two range separations", "method": {"name": "a middle-range hybrid, starting from the crystal as relaxed in r²SCAN", "program": "dft", "run_in": "HISS", "in_general": "HISS has exact exchange only at middle range (Lucero et al., 2012). Spin–orbit coupling and zero-point motion are left out. Allowing for those, in our tests it usually beat HSE06 in main-group semiconductors above 1.5 eV (tetrahedral ones mostly within 0.3), copper and silver halides, and wide-gap ionic crystals, though there it stays too narrow. Narrower gaps were too wide, and transition-metal oxides' by up to 3 eV. The DFT code gives the levels and the moments, and our own scripts find the band edges among them.", "caveats": ["The authors of HISS fitted its three parameters partly to the band gaps of a small set of solids, and this crystal may have been among them."]}, "notes": ["The DFT code calculated the crystal as relaxed in r²SCAN, with no atom moved and in its magnetic order, in HISS, which has exact exchange only at middle range, on PBE: at most 36%, where two electrons are 0.8 Å apart, and none where they meet or are far apart."], "caution": "Some of these results are doubtful; see the notes after them.", "values": {"band_gap_by_HISS_in_eV": 0, "excess_of_the_least_direct_gap_over_the_band_gap_by_HISS_in_eV": null}, "structure": {"cell": {"a": 5.89}, "sites": [["Mn", "4a", 0, 0, 0], ["Ni", "4c", 0.25, 0.25, 0.25], ["Sb", "4b", 0.5, 0.5, 0.5]], "relaxed_in": "r²SCAN", "starting_structure": "a measured one from the Crystallography Open Database"}, "notes_on_the_results": {"notes": ["Band gap (HISS): none. Neither spin has a gap at the Fermi level in HISS. The run keeps the crystal's symmetry, so it could miss a gap that needs orbitals or charges to order.", "Band gap (r²SCAN): none, so it is a metal. The density of states at the Fermi level, averaged over about 0.1 eV, is 0.29 per eV per atom. Its spin polarisation is 56%, in favour of the majority spin. It isn't a half-metal: the minority spin has a gap of 0.53 eV, but the Fermi level lies 0.22 eV below it.", "Moments in HISS: Mn 4.25 (3.88 before), Ni 0.05 (0.18 before) μB, with a net moment of 4.26 μB per formula unit. This run's coarser k-mesh can itself move a metal's moments by about 0.05 μB."], "on_the_method": {"caveats": ["Band gap (HISS): none. Neither spin has a gap at the Fermi level in HISS. The run keeps the crystal's symmetry, so it could miss a gap that needs orbitals or charges to order."]}}, "run_times": {"this_calculation": ["HISS single point with band energies (3 atoms, 7×7×7 k-mesh, bands at 7 k-points, spin-polarised): 97 s on 16 vCPUs (AMD EPYC).", "HISS single point (3 atoms, 7×7×7 k-mesh, spin-polarised): 15 s on 16 vCPUs (AMD EPYC).", "Together these used 30 vCPU-minutes."]}}